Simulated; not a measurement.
{"formula": "TiPd6Al5", "space_group": "Immm", "property": "orbital make-up of the electronic states", "method": {"name": "r²SCAN, with Löwdin's projections of the states", "program": "our DFT code", "known_error": "In our tests on 61 crystals, our DFT code and VASP agreed within 0.05 eV on a centre and 1 point on a share nine times in ten, but another choice of orbitals often changes a share by 10 to 60% of itself, and typically moves a centre by 0.1 eV, or by 0.3 for an early metal's d and 0.7 for a metal's p."}, "notes": ["Our DFT code projects the states on free atoms' orbitals, made orthogonal by Löwdin's method, and our own script averages over energy, so counts and shares are approximate.", "A shell's centre is the mean energy of the middle 80% of its filled states, over all its element's atoms, and its marks are the means around their 10% and 90% points. Its count includes its share of the bonds, so a formally empty shell has one too.", "Energies are from the Fermi level, and states are counted down to −12 eV, or −17 for Ti 3d and Al 3p. A shell may have gaps between its marks, so its centre is a mean and needn't be a level. Weight in a distant band can pull a mark far out, and the centre too.", "Densities of states are of both spins, and are converged to about 5%, except beside narrow peaks and in dips. Those at the Fermi level are averaged over about 0.1 eV, so beside a steep edge they take in its tail.", "The rest of the states lies in shells that aren't named, such as most elements' outer s, or in no orbital, as between the atoms. Most metals' empty p shells aren't projected on, so their neighbours' counts and shares take in part of that weight."], "values": {"filled_shells": {"Ti 3d": {"electrons_per_atom": 2.7, "centre_eV": -2.61, "lower_mark_eV": -5.7, "upper_mark_eV": -0.2}, "Pd 4d": {"electrons_per_atom": 9.3, "centre_eV": -4.14, "lower_mark_eV": -5.9, "upper_mark_eV": -2.4}, "Al 3p": {"electrons_per_atom": 2.2, "centre_eV": -4.12, "lower_mark_eV": -7.7, "upper_mark_eV": -0.7}}, "states_at_the_fermi_level_per_eV_per_atom": 0.46, "mean_states_per_eV_per_atom_in_ranges_from_the_fermi_level": {"−1.5 to 0 eV": 0.44, "−0.3 to 0 eV": 0.42, "0 to 0.3 eV": 0.41, "0 to 1.5 eV": 0.54}, "shares_at_the_fermi_level_percent": {"Ti 3d": 30, "Al 3p": 28, "Pd 4d": 25, "the rest": 16}, "states_at_the_fermi_level_per_eV_per_atom_of_its_element": {"Ti 3d": 1.65, "Pd 4d": 0.23, "Al 3p": 0.31}}, "structure": {"cell": {"a": 4.343, "b": 6.14, "c": 13.033}, "sites": [["Ti", "2a", 0, 0, 0], ["Pd", "4h", 0, 0.2489, 0.5], ["Pd", "8l", 0, 0.2519, 0.1676], ["Al", "2d", 0.5, 0, 0.5], ["Al", "4i", 0, 0, 0.3332], ["Al", "4j", 0.5, 0, 0.1652]], "relaxed_in": "r²SCAN", "starting_structure": "a calculated one from the Alexandria database"}, "ground_state": {"method": "r²SCAN", "program": "our DFT code", "energy_above_hull_meV_per_atom": 44, "magnetic_order": "none"}, "notes_on_the_results": {"notes": ["Within 1.5 eV of the Fermi level the density of states, per eV and atom and averaged over about 0.1 eV, is highest (0.69) at +1.00 eV. Within 1.5 eV of the Fermi level it is lowest (0.18) at the lower end of that range."]}, "run_times": {"this_property": ["Our DFT code, r²SCAN single point with density of states (12 atoms, 9×9×9 k-mesh, 16×16×16 k-mesh for the density of states): 49 s on 16 vCPUs (AMD EPYC)."]}}